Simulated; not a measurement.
{"series": "Scattering at the faces of Mo (bcc), with one adsorbed Ti in the cell", "what_changes": "the face", "about": "These values are gathered from the members' own records, and the series may have further members that aren't given here. A pair of members is compared in the methods that have both. The methods disagree on it if two put it in opposite orders, each by more than any stated margin, and it's otherwise too close to tell if one is within that margin. Signs are counted likewise. A percentage is null where the mean size is within the margin. Agreement between methods doesn't show that they're right.", "quantities": [{"quantity": "the defect's cross-section, in Å²", "methods_and_checks": ["Plane-wave PAW DFT in the DFT code gave the probabilities with which the face reflects each Bloch state at the Fermi level of a half-infinite crystal into each other one. Boltzmann's equation then gave what that costs a current along the face, with the crystal's own band velocities and one mean free path for all states. Nothing is fitted. Structures were relaxed in r²SCAN (with rVV10 under a sheet), in cells about 1 nm wide, but for steps and ordered layers. A learned potential first relaxed any defects and roughness, and annealed or melted any cover that was laid at random, which may have ordered. All methods share those structures. Faces and their endings were chosen by their geometry, and not by their energies. drift_lost is 0 for a face that keeps every electron's velocity along it, and 1 for a diffuse one, and it passes 1 where electrons are turned back. One minus it is the specularity that gives a thick film the same resistivity under Fuchs' boundary condition on this crystal's own Fermi surface. That isn't the one that the free-electron formula would fit, nor the share that keeps its wavevector. The added resistivity times the thickness is for one such face on a film that is much thicker than the mean free path, and doesn't depend on that path. Both are means over the current's directions in the face, unless one is named. A point defect's cross-section is the rise in drift_lost over the flat bare face's, times the area for each defect. The atoms are frozen. Left out are roughness on scales beyond the cell, any conduction by surface states or by a covering layer itself, collisions while an electron lingers at the face, and a thin film's own quantised bands. This method missed its lab check. The main method differed from 14 measured rises in resistivity of thin single-crystal films, of 6 elemental metals, by a factor of 1.8 on average (all too low), with a guessed roughness or cover and the other face diffuse. In the one magnet it was over fourfold too low. It differed from 12 measured effects of covering or roughening a face by a factor of 2.0 on average, and on differences between one metal's covers did hardly better than predicting none. Nearly all of those measurements are from one laboratory. No compound has a firm check. Earlier calculations of scattering at faces missed too. For adsorbates in eight small cells, a cutoff of 570 eV, a thicker slab and a denser self-consistent mesh each moved drift_lost by at most 1.5%, four times the summed k-points by at most 3% (but one bare face's by 7%), and a deeper and finer relaxation by at most 6%. Cells 1.5 times as wide moved it by at most 3% for four rough faces and by +13% for an oxidised one, and raised four lone adsorbates' cross-sections by 0 to 23%. A smearing of 0.2 eV can itself change a face's reflections. Quantum wave packets, in tight-binding models fitted to DFT, were run on wide unrelaxed films 4 to 10 nm thick, with a lifetime of 15 fs. Their rise over the bulk's resistivity was the following multiple of this model's for the same finite film: 1.07 to 1.4 for rough Cu(111) and Cu(100), 1.4 to 1.6 for rough Rh(111), 1.6 to 2.4 for rough Mo(100), 0.8 to 0.9 for flat Cu(111), 1.2 to 1.3 for flat Rh(111), and 1.6 to 1.9 for flat Mo(100). On flat Cu(100) they gave a rise of 2 to 4%, where this model gives under 0.5%."], "members": [{"member": "Mo(110)", "note": "It has one in each 112 Å².", "r²SCAN": 36.9, "PBEsol": 36.7, "LAK": 38.1}, {"member": "Mo(100)", "note": "It has one in each 159 Å². In this cell the flat bare face is reconstructed, with its outermost atoms 0.25 Å rms off the crystal's period. It may differ in another cell or when warm.", "r²SCAN": 12.4, "PBEsol": 11.6, "LAK": 13.2}, {"member": "Mo(211)", "note": "It has one in each 146 Å².", "r²SCAN": 31.2, "PBEsol": 29.3, "LAK": 33.9}], "agreement": {"margin": 1.5, "all methods": {"on_each_member's_sign": {"agree": 3, "disagree": 0}, "on_each_pair's_order": {"agree": 3, "disagree": 0}}, "PBEsol against r²SCAN": {"on_each_member's_sign": {"agree": 3, "disagree": 0}, "on_each_pair's_order": {"agree": 3, "disagree": 0}, "mean_difference": -0.967, "mean_absolute_difference_as_percent_of_the_mean_size": 3.6, "mean_absolute_difference_in_changes_between_members_as_percent_of_their_mean_size": 6.9}, "LAK against r²SCAN": {"on_each_member's_sign": {"agree": 3, "disagree": 0}, "on_each_pair's_order": {"agree": 3, "disagree": 0}, "mean_difference": 1.57, "mean_absolute_difference_as_percent_of_the_mean_size": 5.8, "mean_absolute_difference_in_changes_between_members_as_percent_of_their_mean_size": 7.8}}}, {"quantity": "the rise in resistivity times thickness for one defect on each nm², in µΩ cm nm", "methods_and_checks": ["Plane-wave PAW DFT in the DFT code gave the probabilities with which the face reflects each Bloch state at the Fermi level of a half-infinite crystal into each other one. Boltzmann's equation then gave what that costs a current along the face, with the crystal's own band velocities and one mean free path for all states. Nothing is fitted. Structures were relaxed in r²SCAN (with rVV10 under a sheet), in cells about 1 nm wide, but for steps and ordered layers. A learned potential first relaxed any defects and roughness, and annealed or melted any cover that was laid at random, which may have ordered. All methods share those structures. Faces and their endings were chosen by their geometry, and not by their energies. drift_lost is 0 for a face that keeps every electron's velocity along it, and 1 for a diffuse one, and it passes 1 where electrons are turned back. One minus it is the specularity that gives a thick film the same resistivity under Fuchs' boundary condition on this crystal's own Fermi surface. That isn't the one that the free-electron formula would fit, nor the share that keeps its wavevector. The added resistivity times the thickness is for one such face on a film that is much thicker than the mean free path, and doesn't depend on that path. Both are means over the current's directions in the face, unless one is named. A point defect's cross-section is the rise in drift_lost over the flat bare face's, times the area for each defect. The atoms are frozen. Left out are roughness on scales beyond the cell, any conduction by surface states or by a covering layer itself, collisions while an electron lingers at the face, and a thin film's own quantised bands. This method missed its lab check. The main method differed from 14 measured rises in resistivity of thin single-crystal films, of 6 elemental metals, by a factor of 1.8 on average (all too low), with a guessed roughness or cover and the other face diffuse. In the one magnet it was over fourfold too low. It differed from 12 measured effects of covering or roughening a face by a factor of 2.0 on average, and on differences between one metal's covers did hardly better than predicting none. Nearly all of those measurements are from one laboratory. No compound has a firm check. Earlier calculations of scattering at faces missed too. For adsorbates in eight small cells, a cutoff of 570 eV, a thicker slab and a denser self-consistent mesh each moved drift_lost by at most 1.5%, four times the summed k-points by at most 3% (but one bare face's by 7%), and a deeper and finer relaxation by at most 6%. Cells 1.5 times as wide moved it by at most 3% for four rough faces and by +13% for an oxidised one, and raised four lone adsorbates' cross-sections by 0 to 23%. A smearing of 0.2 eV can itself change a face's reflections. Quantum wave packets, in tight-binding models fitted to DFT, were run on wide unrelaxed films 4 to 10 nm thick, with a lifetime of 15 fs. Their rise over the bulk's resistivity was the following multiple of this model's for the same finite film: 1.07 to 1.4 for rough Cu(111) and Cu(100), 1.4 to 1.6 for rough Rh(111), 1.6 to 2.4 for rough Mo(100), 0.8 to 0.9 for flat Cu(111), 1.2 to 1.3 for flat Rh(111), and 1.6 to 1.9 for flat Mo(100). On flat Cu(100) they gave a rise of 2 to 4%, where this model gives under 0.5%."], "members": [{"member": "Mo(110)", "note": "It has one in each 112 Å².", "r²SCAN": 3.88, "PBEsol": 3.77, "LAK": 4.14}, {"member": "Mo(100)", "note": "It has one in each 159 Å². In this cell the flat bare face is reconstructed, with its outermost atoms 0.25 Å rms off the crystal's period. It may differ in another cell or when warm.", "r²SCAN": 1.59, "PBEsol": 1.43, "LAK": 1.77}, {"member": "Mo(211)", "note": "It has one in each 146 Å².", "r²SCAN": 3.58, "PBEsol": 3.27, "LAK": 4.02}], "agreement": {"margin": 0.2, "all methods": {"on_each_member's_sign": {"agree": 3, "disagree": 0}, "on_each_pair's_order": {"agree": 2, "disagree": 0, "too_close_to_tell": 1}}, "PBEsol against r²SCAN": {"on_each_member's_sign": {"agree": 3, "disagree": 0}, "on_each_pair's_order": {"agree": 3, "disagree": 0}, "mean_difference": -0.193, "mean_absolute_difference_as_percent_of_the_mean_size": 6.4, "mean_absolute_difference_in_changes_between_members_as_percent_of_their_mean_size": 8.7}, "LAK against r²SCAN": {"on_each_member's_sign": {"agree": 3, "disagree": 0}, "on_each_pair's_order": {"agree": 2, "disagree": 0, "too_close_to_tell": 1}, "mean_difference": 0.293, "mean_absolute_difference_as_percent_of_the_mean_size": 9.7, "mean_absolute_difference_in_changes_between_members_as_percent_of_their_mean_size": 11.4}}}]}